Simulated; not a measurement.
{"film": "amorphous In–Zn oxide (In:Zn = 5:1)", "defect": "an oxygen vacancy", "method": "Plane-wave PAW DFT in VASP 6.6.1, with the potentials In_d, Ga_d_GW, Zn, O and H, at 450 eV, in a periodic amorphous cell of about 72 metal atoms, made self-consistent at the one k-point (¼, ¼, ¼). Each run begins with a rough one in PBEsol, which in a charged cell gives a BRMIX warning, as it starts from neutral atoms. Every run is a single point at a structure that r²SCAN relaxed in our DFT code, in a cell that a learned potential had quenched. A defect's structure is a minimum from a search about one site. It needn't be the lowest there, nor its charge the stable one. The cell has one defect for about 100 O, and a uniform background cancels any charge. Its O are matched to the perfect film's by the least movement, which also names any vacant site, and a distance from the defect is from the nearest of that site and its H. r²SCAN and LAK are meta-GGAs, and HSE06 is a screened hybrid. A shift is a core electron's binding energy, as XPS sees it, less its element's mean in the perfect cell. An initial-state shift has no hole, and is that of the depth of r²SCAN's 1s level, for the metals too. A shift with the hole comes from the cost in total energy of taking an electron from one atom's O 1s, In 3d, Ga 2p or Zn 2p shell and out of the cell, while the valence electrons relax, without spin, and the atoms and the other core electrons are held. That cost less the 1s level's depth is set against its mean over eight O, or two atoms of that metal, drawn at random from the perfect cell, and the difference is added to the initial-state shift. A defect's cell is aligned with the perfect one on the levels of the half of the atoms that lie furthest from the defect. The atoms described are any hydroxyl's O, the nearest metal to any H on metal and, where electrons are trapped, the nearby metal or pair of metals whose spheres gain most s electrons in r²SCAN. Beside an H, those must also match the metals that hold the electrons in our DFT code. If that leaves no O or no metal, the most changed one is added, which is that within 4 Å whose 1s level the defect moves most, up or down. In, Ga and Zn count as bonded to O within 2.65, 2.35 and 2.5 Å, and to H within 2.45, 2.2 and 2.25, and H to O within 1.3.", "film's_making": "The film is modelled by 7 cubic, periodic and stoichiometric cells of 174 atoms, with no surface and no hydrogen of their own. A learned potential cooled each from a melt, at 30 K/ps from 1,900 to 700 K, at no pressure. Most compositions were cooled more slowly, but those like this one then tend to crystallise. 1 more of this film's cells was dropped for beginning to crystallise. r²SCAN relaxed the cells to zero pressure, though a cube keeps a shear stress of about 1 GPa, and aged them: it put a vacancy (neutral, and +2) or a proton at each O, or a hydride beside each metal atom, relaxed, undid that and relaxed again, and kept any form that was over 0.04 eV lower with no O–O or metal–metal bond. A wider search can still find lower ones. A sputtered or ALD film isn't made so, and its structure may differ.", "known_errors": "An initial-state shift can have the wrong sign beside a defect: in our first 450 or so defects, r²SCAN's hole added 0.4 to 1.0 eV at a hydroxyl, and took 0.3 to 1.0 eV from a metal with trapped electrons, 0.2 ± 0.1 from a hydride's metal and 0.1 ± 0.2 from an O beside a vacancy. Beside a charged defect that was alone, with no free carriers, the shifts would be roughly 0.2 eV higher for each positive charge and lower for each negative one, which can be 100% of them, and that isn't added. The few drawn atoms leave the zero of the shifts with a hole unsure by about 0.04 eV, or 8% of a shift of 0.5 eV. In five defects' cells, a cutoff of 600 eV or four k-points moved r²SCAN's shifts by at most 0.01 eV, or 2% of their mean size. Between gases, such shifts were within about 5% of those of PySCF with all electrons, though each metal had only two or three gases. No larger cell was tried, and no second code has repeated a film.", "lab_check": "Against hydroxyls' measured O 1s shifts in eight crystalline hydroxides and oxyhydroxides, r²SCAN's were 14% (0.16 eV) off on average, mostly too small, which passes our bar of 25%. LAK's and HSE06's were 12% off. In amorphous InGaZnO₄, ZnGa₂O₄ and ZnAl₂O₄, seven separations of O 1s from a metal's line, less the same in that metal's own oxide, were 92% (0.23 eV) off in r²SCAN, which misses that bar, though the sources themselves scatter by 0.1 to 0.3 eV. The shifts of metal–metal bonds in GaSe and InSe had the right sign and were 33% too small, but are too few for a test. No shift at a vacancy or a hydride was checked.", "series": "XPS shifts: oxygen vacancies in amorphous In–Zn oxide (In:Zn = 5:1)", "cell": {"name": "cell 1, site 108", "atoms_with_no_defect": "In60 Zn12 O102", "side_Å": 13.3, "film's_density_g/cm³": 6.63}, "charge": "0", "metals_about_the_vacant_site_in_the_perfect_film": "In4", "atoms_within_4_Å_of_the_defect_or_described_below,_by_their_numbers_in_this_cell,_xyz_in_Å": "the vacant site: 0.00 0.00 0.00; In 8: -0.85 1.16 -1.56; In 32: 1.27 1.81 0.23; In 56: 2.02 -1.57 -0.20; O 75: 1.02 -1.81 1.60; In 33: -1.02 -1.81 1.69; O 102: 2.87 0.14 0.60; O 106: 0.98 1.26 2.46; O 121: -2.30 -2.14 0.01; O 149: -1.55 -0.54 -2.69; O 95: 1.87 -1.40 -2.19; Zn 70: 2.16 -0.30 2.45; O 144: -2.68 1.87 -0.75; O 119: 2.17 2.03 -1.77; O 135: -1.30 -0.67 3.37; O 151: -0.34 3.67 0.43; O 142: -2.00 1.79 2.74; In 22: 0.25 -1.68 -3.44; In 18: -2.25 2.98 1.03", "about_this_form": ["This form is a minimum in r²SCAN, but not in HSE06. Relaxing it in HSE06 in our DFT code led to another structure, with a move of 0.6 Å. All values here, HSE06's included, are at r²SCAN's structure.", "In r²SCAN this form's highest filled level lies 0.3 to 0.7 eV under the conduction edge. ", "The perfect film here is a lower form of the cell, to which the search for this defect led, though the drawn atoms are the first form's."], "atoms": [{"line": "O 1s of atom 119", "is": "the most changed O within 4 Å", "neighbours_(and_how_many_O_each_metal_has)": "In at 2.09 Å (6 O), In at 2.11 Å (6 O), In at 2.19 Å (5 O)", "from_the_defect_Å": 3.45, "in_the_perfect_film": "In at 2.10 Å (5 O), In at 2.18 Å (5 O), In at 2.33 Å (6 O)", "moved_from_there_Å": 1.07, "initial-state_shift_in_r²SCAN_eV": -0.71, "of_which_the_change_from_the_perfect_film_eV": -0.68, "shift_with_the_hole_eV": {"r²SCAN": -0.92, "LAK": -0.96, "HSE06": -0.99}}, {"line": "In 3d of atom 8", "is": "a metal with a share of the trapped electrons", "neighbours": "O at 2.12, 2.16 and 2.23 Å; nearest metal In at 2.84 Å", "from_the_defect_Å": 2.12, "in_the_perfect_film": "O at 2.13, 2.14, 2.18, 2.22 and 2.26 Å; nearest metal In at 3.10 Å", "moved_from_there_Å": 0.11, "s_electrons_gained_in_r²SCAN": 0.16, "initial-state_shift_in_r²SCAN_eV": 0.65, "of_which_the_change_from_the_perfect_film_eV": 0.32, "shift_with_the_hole_eV": {"r²SCAN": 0.01, "LAK": 0.0, "HSE06": -0.01}}, {"line": "In 3d of atom 32", "is": "a metal with a share of the trapped electrons", "neighbours": "O at 2.10, 2.19, 2.32, 2.34 and 2.47 Å; nearest metal In at 2.84 Å", "from_the_defect_Å": 2.22, "in_the_perfect_film": "O at 2.10, 2.17, 2.21, 2.23, 2.31 and 2.33 Å; nearest metal In at 3.10 Å", "moved_from_there_Å": 0.3, "s_electrons_gained_in_r²SCAN": 0.09, "initial-state_shift_in_r²SCAN_eV": 0.34, "of_which_the_change_from_the_perfect_film_eV": 0.21, "shift_with_the_hole_eV": {"r²SCAN": -0.19, "LAK": -0.23, "HSE06": -0.25}}], "other_atoms_within_4_Å": {"columns": "the atom (and its neighbours), its distance from the defect in Å, its initial-state shift in r²SCAN, and the change in that from the perfect film, in eV", "rows": ["In 56 (4 O, was 5 O) 2.57 0.35 0.13", "O 75 (In2Zn, was In3Zn) 2.62 0.56 0.02", "In 33 (4 O, was 5 O) 2.68 0.54 0.14", "O 102 (In3Zn) 2.93 0.35 0.00", "O 106 (In2Zn2) 2.93 0.05 -0.28", "O 121 (In3) 3.15 0.24 0.18", "O 149 (In4) 3.15 0.58 0.05", "O 95 (In3) 3.20 0.31 0.14", "Zn 70 (4 O) 3.28 0.08 -0.18", "O 144 (In3) 3.35 0.22 0.38", "O 135 (In3) 3.67 -0.17 0.14", "O 151 (In3Zn, was In2Zn) 3.71 -0.20 -0.01", "O 142 (In4) 3.84 -0.11 0.00", "In 22 (6 O) 3.84 -0.18 -0.02", "In 18 (6 O) 3.88 0.10 0.17"]}, "initial-state_shifts_in_r²SCAN_of_the_cell's_101_O": {"mean_change_from_the_perfect_film_of_the_11_within_4_Å_eV": 0.0, "greatest_eV": {"here": 0.69, "at_the_same_sites_in_the_perfect_film": 0.66}, "number_over_+0.8_eV": {"here": 0, "at_the_same_sites_in_the_perfect_film": 0}}, "mean_seconds_for_one_hole_on_16_vCPUs,_with_the_last_two_starting_from_r²SCAN's_orbitals": {"the start in PBEsol": 242, "r²SCAN": 362, "LAK": 593, "HSE06": 2483}, "run_times": ["r²SCAN ground state, with core levels and field gradients, in VASP, 2 runs (173 to 174 atoms): 604 to 658 s each on 16 vCPUs (AMD EPYC, Intel Xeon).", "single points with a core hole in r²SCAN, then LAK, then HSE06, in VASP, 3 runs (173 atoms): 2,789 to 4,746 s each on 16 vCPUs (AMD EPYC, Intel Xeon).", "LAK ground state, with core levels and field gradients, in VASP (173 atoms): 622 s on 16 vCPUs (Intel Xeon).", "HSE06 ground state, with core levels and field gradients, in VASP (173 atoms): 3,444 s on 16 vCPUs (AMD EPYC)."]}